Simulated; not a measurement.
{"formula": "Zr3Cu4Ga2", "space_group": "C2/m", "property": "optical response and colour of a metal", "method": {"name": "r²SCAN", "program": "dft", "known_error": "In our tests on 21 metals, its reflectance near 633 nm missed the measured one by 4 percentage points in the median, but by 19 to 28 in copper, TiN and AuAl₂, and in an earlier test by 38 in VN."}, "notes": ["The spectrum is that of independent particles, without local fields or spin–orbit coupling. The free electrons' damping isn't calculated, but taken as 0.1 eV. The transitions between bands are smeared by 0.1 eV, and their lifetimes, which would smooth peaks and dips, are left out.", "A reflectance is a flat surface's at normal incidence, and the colour is that of its mirror reflection in daylight. They and ε are means over polarisations. The film is free-standing and has that mean ε, and the sunlight is AM1.5G. The sphere is far smaller than the wavelength, and a value for a range is a mean over photon energy.", "r²SCAN puts the filled d bands of Cu too high, so any transitions from them begin too low, in a true metal by some tenths of an eV.", "The lowest plasmon is taken as the first energy at which ε₁ rises through zero with an ε₂ under 2, or under 5 if that zero is sharp. The strongest peak of energy loss can lie far higher. Over 8 eV ε₁ often grazes zero, so the plasmon can be many eV wide, and another zero could have counted. Its energy hasn't been tested against measurement."], "values": {"unscreened_plasma_energy_of_free_electrons_eV": 3.13, "least_unscreened_plasma_energy_over_polarisations_eV": 2.59, "polarisation_of_plasmon_and_onset": "in the direction in which the crystal conducts best", "lowest_plasmon_eV": 14.3, "interband_onset_eV": null, "reflectance_percent": {"450 nm": 44, "550 nm": 47, "633 nm": 52, "650 nm": 53}, "permittivity_at_633_nm": {"ε1": -1.9, "ε2": 16}, "interband_ε2": {"0.5 eV": 73, "0.75 eV": 48, "1 eV": 38, "1.25 eV": 26, "1.5 eV": 22, "2 eV": 15, "3 eV": 13, "5 eV": 11}, "plasmonic_quality_−ε1/ε2_at_633_nm": 0.12, "colour_CIELAB": {"L*": 75, "a*": 2, "b*": 4, "C*": 5}, "sunlight_absorbed_by_an_opaque_piece_percent": 45, "daylight_through_a_10_nm_film_percent": 31, "width_of_hyperbolic_range_eV": 0.0, "absorption_of_a_small_sphere_in_water_um2_per_um3": {"400 to 700 nm": 17, "700 to 1350 nm": 6.0}, "mean_interband_ε2_from_800_to_2500_nm": 39}, "structure": {"cell": {"a": 9.708, "b": 4.174, "c": 7.978, "beta": 115.85}, "sites": [["Zr", "2a", 0, 0, 0], ["Zr", "4i", 0.3424, 0, 0.3201], ["Cu", "4i", 0.0862, 0, 0.4207], ["Cu", "4i", 0.291, 0, 0.957], ["Ga", "4i", 0.3783, 0, 0.7136]], "relaxed_in": "r²SCAN", "starting_structure": "a calculated one from the Alexandria database"}, "ground_state": {"method": "r²SCAN", "program": "dft", "energy_above_hull_meV_per_atom": 59, "magnetic_order": "none"}, "notes_on_the_results": {"notes": ["The free electrons' plasma energy is 3.13 eV (3.5 at 22° from a, 3.2 along b and 2.6 at 48° from c). The plasmon is given for light polarised in the direction in which the crystal conducts best. That polarisation's ε₁ first rises through zero at 1.18 eV, but with an ε₂ of 25 that is too damped to count as a plasmon. The lowest zero that is sharp, or has little loss, is the plasmon at 14.30 eV.", "For light polarised in the direction in which the crystal conducts best, the ε₂ of the transitions between bands is already over 1 at 0.3 eV, the lowest energy that is looked at, so no onset is given. A clear window, in which it stays under 1 just above the plasmon, is looked for only where the plasmon lies under 5 eV.", "At 633 nm, by axis, ε is −9.5 + 18i at 47° from a, 0.91 + 16i at 22° from c and 2.8 + 14i along b. Depending on the polarisation, the reflectance runs from 44 to 64%, a contrast of 20 points.", "The absorption of a small sphere of it in water has no strong, clear peak between 0.5 and 5 eV, but rises to 44 μm² per μm³ by 5 eV. The sphere's plasmon needs ε₁ near −3.5 and a small ε₂.", "From 1.13 eV to 3.58 eV, ε₁ is negative for one polarisation and positive for another, and that is the widest of several such stretches. But to count as hyperbolic it has to be larger in size than ε₂ in both, and no such range is 0.05 eV wide. Within that stretch it comes nearest at 2.35 eV, where ε is −3.5 + 14i at 48° from a and 3.4 + 13i at 22° from c."]}, "run_times": {"this_property": ["r²SCAN single point with independent-particle optics (9 atoms, 432 k-points, 216-point k-mesh for the optics, 129 bands, k·p interpolation between the k-points): 2.1 min on 4 vCPUs (AMD EPYC)."]}}